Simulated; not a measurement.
{"formula": "MnCu5Au4", "space_group": "C2/m", "property": "Mössbauer parameters", "of": {"nucleus": "197Au"}, "method": {"name": "r²SCAN", "program": "dft", "known_error": "Those of linear gold(I) were 11 to 38% too small, and those of square-planar gold(III) up to 1.9 mm/s off, most of all where the measured one is near zero. These runs use the DFT code's usual PAW data, as the ground state did."}, "notes": ["The hyperfine field rests on the calculated magnetic order, leaves out its orbital and dipolar parts, which can be as large, and isn't given as a value. It has hardly been tested at this nucleus, and may be several times off.", "Spin–orbit coupling is left out, which can move the gradients at and beside Au. In our tests it moved some heavy elements' by next to nothing, and Bi's in Bi₂Se₃ by over half.", "The gradients are those of the magnetic state, whose order, uneven filling of the orbitals or slight distortion can give a site a gradient or an asymmetry that the structure's symmetry forbids.", "The line was fitted to shifts from −1.47 to +2.45 mm/s, so one outside that range may be further off.", "The remaining notes are on the crystal's structure and ground state.", "r²SCAN can give a metal moments that are too large, or that the real one lacks, and can choose the wrong order."], "caution": "Some of these results are doubtful; see the notes after them.", "values": {"sites": {"Au1": {"isomer_shift_mm_per_s": null, "quadrupole_splitting_mm_per_s": 0.47, "Vzz_1e21_V_per_m2": 4.24, "asymmetry": 0.47, "Vzz_axis": "at 48° to its shortest bond (to Cu)", "contact_hyperfine_field_T": null}, "Au2": {"isomer_shift_mm_per_s": null, "quadrupole_splitting_mm_per_s": 0.32, "Vzz_1e21_V_per_m2": 2.99, "asymmetry": 0.3, "Vzz_axis": "at 41° to its shortest bond (to Cu)", "contact_hyperfine_field_T": null}}}, "structure": {"cell": {"a": 13.995, "b": 3.92, "c": 5.412, "beta": 105.06}, "sites": [["Mn", "2a", 0, 0, 0], ["Cu", "2c", 0, 0, 0.5], ["Cu", "4i", 0.1968, 0, 0.6068], ["Cu", "4i", 0.4013, 0, 0.1971], ["Au", "4i", 0.2006, 0, 0.1076], ["Au", "4i", 0.4033, 0, 0.6809]], "relaxed_in": "r²SCAN", "starting_structure": "a calculated one from the Alexandria database"}, "ground_state": {"method": "r²SCAN", "program": "dft", "energy_above_hull_meV_per_atom": 38, "magnetic_order": "antiferromagnetic"}, "notes_on_the_results": {"notes": ["The parameters are for atoms at rest. Velocities are for the γ ray of 77.3 keV. The splitting has the sign of eQVzz, for the ground level's tabulated quadrupole moment Q of +547 mb (Stone, IAEA, INDC(NDS)-0833, 2021). A site's number counts its element's sites in the structure's order.", "At Au1 the isomer shift comes out as +1.93 mm/s.", "At Au1, a coarser mesh of k-points changes the quadrupole splitting by 0.03 mm/s.", "At Au1 the calculation gives a contact hyperfine field of size 39.5 T.", "At Au2 the isomer shift comes out as +2.62 mm/s.", "At Au2, a coarser mesh of k-points changes the quadrupole splitting by 0.03 mm/s.", "At Au2 the calculation gives a contact hyperfine field of size 74.1 T.", "By Löwdin's projections in the DFT code, Au1's d orbitals hold 9.74 electrons, and dxy + dx²−y² − (dxz + dyz)/2 − dz² is 0.00, with z along the axis of Vzz; Au2's d orbitals hold 9.73 electrons, and dxy + dx²−y² − (dxz + dyz)/2 − dz² is 0.00, with z along the axis of Vzz. These counts move charge from anions to cations, so they compare only between sites with like neighbours, and to about 0.03 electron. A positive imbalance makes Vzz more positive, but uneven p orbitals, which aren't counted, often outweigh it.", "The isomer shift is against a source in Pt, from the density at the nucleus by a straight line that is fitted to the measured shifts of 12 sites. It misses those by nearly a fifth of their range, so the shift isn't given as a value."]}, "run_times": {"this_property": ["r²SCAN single point with electric field gradients (20 atoms, 750 k-points, spin-polarised): 9.1 min on 16 vCPUs (Intel Xeon).", "r²SCAN single point with electric field gradients on a coarser k-mesh as a check (20 atoms, 400 k-points, spin-polarised): 4.0 min on 16 vCPUs (Intel Xeon).", "r²SCAN single point (20 atoms, 400 k-points, spin-polarised): 1.8 min on 16 vCPUs (AMD EPYC).", "Together these used 4.0 vCPU-hours."]}}